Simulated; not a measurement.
{"formula": "Sr5Ge2N6", "space_group": "C2/c", "property": "point defect", "of": {"defect": "Sb on Ge's site"}, "method": {"name": "DD-RSH-CAM supercell at one k-point, with the atoms held where r²SCAN left them after a search in PBEsol, and corrected for its size", "program": "VASP 6.6.1, with our DFT code for the band gap and the permittivities, and pydefect 0.10.1 for the correction", "known_error": "Seventeen donors' levels were 0.19 eV from measured ones on average, but the six deeper than 0.1 eV were 0.4 off and the worst 1.7."}, "notes": ["Charges from +1 to −1 were calculated, in a supercell of 78 atoms whose images lie 10.4 Å apart. There, at one mean-value k-point, away from Γ, VASP relaxed twelve defect structures with PBEsol, and then, with r²SCAN, the best at each charge that the defect held. A relaxation stops, often at its first step in the second functional, once it is predicted to gain under 4 meV more in the first or 8 meV in the second, and that gain is counted. One that runs out of steps may have up to 50 meV left. The size correction (after Kumagai and Oba) uses a static permittivity of 17 to 37 by axis.", "Only the nearest neighbours are listed, so longer bonds may be left out.", "The remaining notes are on the crystal's structure and ground state.", "The gap in r²SCAN is typically 20 to 30% too narrow, by our tests."], "caution": "Some of these results are doubtful; see the notes after them.", "values": {"host_band_gap_eV": 3.03, "stable_charges": null, "transition_levels": [{"charges": "+1/-1", "above_valence_band_eV": null, "below_conduction_band_eV": null}]}, "structure": {"cell": {"a": 10.381, "b": 6.556, "c": 13.561, "beta": 100.17}, "sites": [["Sr", "4e", 0, 0.1215, 0.25], ["Sr", "8f", 0.0581, 0.2344, 0.9968], ["Sr", "8f", 0.1553, 0.4122, 0.7155], ["Ge", "8f", 0.223, 0.3746, 0.4239], ["N", "8f", 0.0564, 0.4613, 0.373], ["N", "8f", 0.1484, 0.0435, 0.6483], ["N", "8f", 0.2169, 0.0744, 0.4364]], "relaxed_in": "r²SCAN", "starting_structure": "a calculated one from the Materials Project"}, "ground_state": {"method": "r²SCAN", "program": "our DFT code", "energy_above_hull_meV_per_atom": 0, "magnetic_order": "none"}, "notes_on_the_results": {"notes": ["VASP then ran DD-RSH-CAM on two of the defect's structures and on the perfect cell, with the atoms held. Those are the states that were stable in r²SCAN or might become so, and the hybrid hasn't tested any other charge. The valence-band top is the perfect cell's highest level, moved by r²SCAN's step from its k-point to the true top, and the gap of 3.0 eV is DD-RSH-CAM's by our DFT code. DD-RSH-CAM's share of exact exchange falls from 100% at short range to 19% at long range, which is the inverse of the crystal's electronic permittivity, and is half way between at 0.4 Å.", "As the Fermi level rises through the gap, the defect's charge seems to go from +1 to −1. (+1/−1) isn't settled: at a charge of 0, the search for a trapped electron found only one that has at most a quarter of its orbital on any one atom, and whose depth this method can't give. Such a carrier can still be a small polaron that one atom shares with its neighbours. By r²SCAN or r²SCAN+rVV10, with the self-interaction taken out, most that we examined had over two thirds of their orbital on seven atoms. Whatever that state's energy, the charges +1 and −1 cross 2.59 eV above the valence-band top and 0.44 eV below the conduction-band bottom, so the donor level is at least that deep. The charge of −1 may not be stable at all, since the state at a charge of 0 may lie lower.", "Counting from the valence-band top, the study from r²SCAN's energies, in HSE06's gap of 2.5 eV, has (+1/−1) unsettled at 2.07 eV.", "At a charge of +1, it has 4 N at 1.95 to 2.07 Å, where Ge had 4 N at 1.84 to 1.98 Å. At a charge of −1, it has 3 N at 2.02 to 2.05 Å, where Ge had 4 N at 1.84 to 1.98 Å (of which 1 N is now 3.54 Å away), and lies 1.0 Å off the site.", "At a charge of −1, DD-RSH-CAM leaves a force of 0.9 eV/Å, net of any in the perfect cell, on an atom, so that state might gain up to some tenths of an eV by relaxing."]}, "run_times": {"this_property": ["Our DFT code, r²SCAN DFPT permittivity and Born charges with their ground state (26 atoms, 32 k-points, further k-points of its own for the field's response): 73 s on 16 vCPUs (AMD EPYC).", "Our DFT code, RPA@r²SCAN dielectric matrix at one q-point with its ground state (26 atoms, 3 k-points, 1,895 empty bands, 150 eV screening cutoff): 81 s on 16 vCPUs (AMD EPYC).", "Our DFT code, DD-RSH-CAM single point (26 atoms, 30 k-points): 3.9 min on 16 vCPUs (AMD EPYC).", "Our DFT code, DD-RSH-CAM's screened stand-in single point with band energies (26 atoms, 30 k-points, bands at 3 k-points): 6.5 min on 16 vCPUs (AMD EPYC).", "Our DFT code, r²SCAN single point (26 atoms, 24 k-points): 23 s on 4 vCPUs (AMD EPYC).", "Our DFT code, HSE06 single point with band energies (26 atoms, 30 k-points, bands at 3 k-points): 4.0 min on 16 vCPUs (AMD EPYC).", "Our DFT code, r²SCAN single point with band energies (26 atoms, 50 k-points, bands at 4 k-points): 26 s on 16 vCPUs (Intel Xeon).", "Our DFT code, r²SCAN DFPT Γ-point phonons, permittivity and Born charges with their ground state (26 atoms, 32 k-points, further k-points of its own for the field's response): 2.4 min on 16 vCPUs (AMD EPYC).", "Our DFT code, r²SCAN DFPT Γ-point phonons with their ground state (26 atoms, 147 k-points): 4.1 min on 16 vCPUs (AMD EPYC).", "pydefect, finite-size charge corrections, 21 runs: 2 to 7 s each on 4 vCPUs, summing to 66 s.", "Its runs, timed or not, include those on the perfect crystal, and the semilocal search for the defect's structures."]}}